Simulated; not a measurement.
{"formula": "Ba8As2P3", "space_group": "Cmmm", "property": "Bader charges", "method": {"name": "r²SCAN+rVV10, with Bader's analysis of the density", "program": "our DFT code", "known_error": "In our tests on over 100 crystals, our DFT code's and VASP's mean charges of an element differed by 0.01 e in the median, and by about 0.3 e at most, in perchlorates, where our DFT code's match a calculation with all the electrons."}, "notes": ["Sites are numbered by element in the order of the structure's list, and are given only where an element's atoms differ by 0.05 e or more.", "A Bader charge is not an oxidation state: in a salt it's usually smaller, and in an alloy it also counts how the atoms share the space.", "Our own script averages the atoms' charges, and gives any maximum of the density on a bond between two like atoms of a non-metal or metalloid to those atoms.", "Electrons between the atoms, as in an electride, count as an atom's unless the density has a maximum there."], "caution": "The crystal's structure or ground state is in some doubt; see the notes after the results.", "values": {"mean_charges_e": {"Ba": 1.22, "As": -2.03, "P": -1.9}, "charges_of_unlike_sites_e": {"P1": -1.78, "P2": -1.95}, "mean_basin_volumes_Å3": {"Ba": 31.5, "As": 52.8, "P": 40.6}}, "structure": {"cell": {"a": 11.109, "b": 15.706, "c": 5.493}, "sites": [["Ba", "4i", 0, 0.1259, 0], ["Ba", "4i", 0, 0.3894, 0], ["Ba", "8q", 0.2309, 0.3802, 0.5], ["As", "4j", 0, 0.2378, 0.5], ["P", "2c", 0.5, 0, 0.5], ["P", "4g", 0.2293, 0, 0]], "relaxed_in": "r²SCAN+rVV10", "starting_structure": "a calculated one from the Alexandria database"}, "ground_state": {"method": "r²SCAN+rVV10", "program": "our DFT code", "energy_above_hull_meV_per_atom": 45, "magnetic_order": "ferromagnetic"}, "notes_on_the_results": {"notes": ["The remaining notes are on the crystal's structure and ground state.", "DFT often gives a metal weak moments that the real one lacks, so this one's may not be real."]}, "run_times": {"this_property": ["Our DFT code, r²SCAN+rVV10 single point with Bader charges (13 atoms, 225 k-points, spin-polarised): 65 s on 16 vCPUs (AMD EPYC)."]}}